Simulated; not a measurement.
{"formula": "RuSb2", "space_group": "Pnnm", "property": "refractive index and optical absorption", "method": {"name": "r²SCAN by independent particles, moved to HSE06's gap, without excitons, local fields, phonons or spin–orbit coupling", "program": "dft", "known_error": "In our tests on 54 crystals with direct gaps over 1.2 eV, it missed the refractive index measured below the gap by 3% on average, while Abbe numbers were about a quarter too high, and absorption near the edge was often only half the measured."}, "notes": ["If p, d or f levels of Sb form a band edge, spin–orbit coupling mixes them, which can brighten a weak or forbidden transition, though not one that parity forbids, and can shrink the spread between polarisations.", "The onsets share the error of HSE06's gap. In our tests on 13 compounds of Ru, Rh or Os without moments, to which it gave under 2.3 eV, HSE06's gap was always wider than the measured one, by 0.35 eV on average.", "Coordinates of k are in the reciprocal axes of the conventional cell."], "caution": "Some of these results are doubtful; see the notes after them.", "values": {"refractive_index_at_long_wavelengths": 4.4, "electronic_permittivity": 19.4, "refractive_index_at_589_nm": 4.92, "refractive_index_at_589_nm_by_polarisation": {"along a": 5.14, "along b": 5.16, "along c": 4.43}, "birefringence_at_long_wavelengths": 0.773, "birefringence_at_589_nm": 0.731, "abbe_number": null, "onset_of_direct_absorption_at_1_per_μm_eV": 1.07, "onset_above_band_gap_eV": 0.58, "onset_of_direct_absorption_at_10_per_μm_eV": 1.27, "direct_absorption_at_589_nm_per_μm": 19, "efficiency_of_an_ideal_solar_cell_0.5_μm_thick_by_direct_absorption_percent": 9.4}, "structure": {"cell": {"a": 5.979, "b": 6.714, "c": 3.214}, "sites": [["Ru", "2a", 0, 0, 0], ["Sb", "4g", 0.1825, 0.3588, 0]], "relaxed_in": "r²SCAN", "starting_structure": "a measured one from the Crystallography Open Database"}, "ground_state": {"method": "r²SCAN", "program": "dft", "energy_above_hull_meV_per_atom": 0, "magnetic_order": "none"}, "notes_on_the_results": {"notes": ["Every transition is moved up by 0.31 eV, which makes the least direct gap 0.90 eV, as in HSE06. The band gap in HSE06 is 0.49 eV, and without phonons nothing is absorbed between the two.", "The transition across r²SCAN's least direct gap, at a point near k = (0, 0.3, 0.27), is forbidden or nearly so: its Kane energy 2|p|²/m is under 0.01 eV. The first transition at that point whose mean Kane energy is 1 eV or more lies 1.96 eV higher.", "Some polarisation reaches 1 per μm at 1.05 eV, and at 1.20 eV all of them do, a spread of 0.15 eV. By axis, it is first reached at 1.20 eV along a, 1.05 eV along b and 1.20 eV along c.", "Up to 8 eV, the mean ε₂, smoothed, has peaks of 9.8 at 1.4 eV and 31 at 3.9 eV.", "Light of 589 nm lies above the direct gap, so the index there is the real part of a complex one, which we haven't tested and which can change fast with the wavelength. The mean index rises by 0.3047 from 656 to 486 nm, for an Abbe number of 12.9, which doesn't count, since the crystal absorbs at or near those wavelengths.", "Sunlight (AM1.5G) offers 66.8 mA/cm² above the band gap of 0.49 eV, of which a film 500 nm thick on a mirror, with no reflection at its front, absorbs 45.7. With only the radiative loss of a perfect absorber with that gap, a film's efficiency would be 9.4%. That counts only direct absorption. With so indirect a gap a real film also absorbs with a phonon's help, as silicon does, and could be far more efficient.", "The remaining notes are on the crystal's structure and ground state.", "In r²SCAN, a gap as narrow as this crystal's is often half the real one, or less."]}, "run_times": {"this_property": ["HSE06 single point with band energies, 3 runs (6 atoms, 108 k-points): from 41 s (bands at 7 k-points) to 68 s (bands at 10 k-points) on 16 vCPUs (AMD EPYC), summing to 2.7 min.", "r²SCAN single point with independent-particle optics, 2 runs (6 atoms, 270 k-points): 9 s (1 k-point for the optics, 20 empty bands) and 3.3 min (36 empty bands) on 4 vCPUs (AMD EPYC).", "Together these used 57 vCPU-minutes."]}}